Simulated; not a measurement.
{"formula": "Na2Li3AuO4", "space_group": "C2/m", "property": "spin–orbit splittings at the band edges", "method": {"name": "r²SCAN with spin–orbit coupling", "program": "dft", "known_error": "In our tests on 11 semiconductors with no atom heavier than tellurium, r²SCAN's split-off energies were typically 5% under the measured ones (in Carrier and Wei, arXiv:cond-mat/0403409), while its gaps are usually too narrow, and its spin splittings have had only one test against measurement (Sakano et al., arXiv:1205.3005)."}, "notes": ["The bands, and so the gap, were made self-consistent with spin–orbit coupling, with no atom moved.", "The crystal has an inversion, which with time reversal keeps every level twofold, so no band's spins are split.", "Coordinates of k are in the reciprocal axes of the conventional cell.", "The remaining notes are on the crystal's structure and ground state.", "In our tests on compounds of Rh, Ir, Pd, Pt or Au with oxygen or a halogen, the gap in r²SCAN was typically 30 to 50% narrower than HSE06's, which may itself be too wide."], "structure": {"cell": {"a": 4.919, "b": 9.77, "c": 5.159, "beta": 108.22}, "sites": [["Na", "4g", 0, 0.3125, 0], ["Li", "2a", 0, 0, 0], ["Li", "4h", 0, 0.214, 0.5], ["Au", "2d", 0, 0.5, 0.5], ["O", "8j", 0.2299, 0.1422, 0.2788]], "relaxed_in": "r²SCAN", "starting_structure": "a calculated one, made by putting other elements into a structure from the Materials Project or the Crystallography Open Database and relaxing it with the learned potential PET-OMat"}, "values": {"r²SCAN_gap_without_the_coupling_eV": 2.46, "r²SCAN_gap_with_the_coupling_eV": 2.48, "valence_top_at": "zone-boundary point k = (0, 1, 0.5)", "conduction_bottom_at": "zone-boundary point k = (0, 1, 0.5)", "valence_spin_splitting_meV": 0, "valence_spin_splitting_coefficient_α_eV_Å": 0, "conduction_spin_splitting_meV": 0, "conduction_spin_splitting_coefficient_α_eV_Å": 0}, "ground_state": {"method": "r²SCAN", "program": "dft", "energy_above_hull_meV_per_atom": 24, "magnetic_order": "none"}, "notes_on_the_results": {"notes": ["Without the coupling, neither edge is a threefold level that lies clear of the other bands, so no split-off energy is given."]}, "run_times": {"this_property": ["r²SCAN+SOC single point with band energies (10 atoms, 80 k-points, with a search for the band edges over many further k-points): 6 s on 16 vCPUs (AMD EPYC)."]}}